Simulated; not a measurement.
{"series": "Capture at the (+1/0) level of Ti_Si in 4H-SiC, alone and with a neighbouring defect", "what_changes": "the neighbour", "about": "These values are gathered from the members' own records, and the series may have further members that aren't given here. A pair of members is compared in the methods that have both. The methods disagree on it if two put it in opposite orders, each by more than any stated margin, and it's otherwise too close to tell if one is within that margin. Signs are counted likewise. A percentage is null where the mean size is within the margin. Agreement between methods doesn't show that they're right.", "quantities": [{"quantity": "the level above the valence band, in eV", "methods_and_checks": ["DFT, in supercells of 120 to 224 sites, with the screened hybrid HSE06, r²SCAN with 1/ε∞ of exact exchange (DD-r²SCAN), the middle-range hybrid HISS and plain r²SCAN. Each has its own band edges and its own curves, along the line between the two charges' minima. A small v is a vacancy. HSE06's levels passed their lab check, missing 55 measured ones, mostly in Si, Ge and GaN, by 0.13 eV on average (10% of the gap), while HISS's and r²SCAN's failed it. HSE06's differences within a host missed by 0.14 eV, nearly their own mean size, its only three in oxides were about 0.4 eV too shallow, and no gate oxide or silicon nitride was checked."], "members": [{"member": "Ti_Si–v_C", "note": "It lies on the hexagonal site of C and the quasi-cubic site of Si. Its own record has further notes.", "HSE06": 1.35, "DD-r²SCAN": 1.53, "HISS": 1.7, "r²SCAN": 1.01}, {"member": "Ti_Si–H_i", "note": "It lies on the quasi-cubic site of Si. 0 is never the stable charge. Its own record has further notes.", "HSE06": 2.1, "DD-r²SCAN": 2.24, "HISS": 2.2, "r²SCAN": 1.84}, {"member": "Ti_Si–C_i", "note": "It lies on the quasi-cubic site of Si. +1 is never the stable charge.", "HSE06": 1.0, "HISS": 1.22, "r²SCAN": 0.72}, {"member": "N_C–Ti_Si", "note": "It lies on the hexagonal site of C and the quasi-cubic site of Si.", "HSE06": 2.18, "DD-r²SCAN": 2.32, "HISS": 2.21}, {"member": "O_C–Ti_Si", "note": "It lies on the hexagonal site of C and the quasi-cubic site of Si. Its own record has further notes.", "DD-r²SCAN": 2.41, "HISS": 2.9, "r²SCAN": 1.71}, {"member": "Ti_Si–O_i", "note": "It lies on the quasi-cubic site of Si. It's outside the gap in r²SCAN.", "HSE06": 0.09, "DD-r²SCAN": 0.26, "HISS": 0.33}, {"member": "Ti_Si–F_i", "note": "It lies on the quasi-cubic site of Si. 0 is never the stable charge.", "HSE06": 2.42, "DD-r²SCAN": 2.55, "HISS": 2.56, "r²SCAN": 2.1}, {"member": "Mg_Si–Ti_Si", "note": "It lies on the hexagonal site of Si and the quasi-cubic site of Si. Its own record has further notes. It's outside the gap in r²SCAN.", "DD-r²SCAN": 0.32, "HISS": 0.39}, {"member": "Si_C–Ti_Si", "note": "It lies on the quasi-cubic site of C and the quasi-cubic site of Si.", "HSE06": 0.69, "DD-r²SCAN": 0.82, "HISS": 0.9, "r²SCAN": 0.36}, {"member": "P_C–Ti_Si", "note": "It lies on the quasi-cubic site of C and the quasi-cubic site of Si.", "DD-r²SCAN": 2.47, "HISS": 2.46, "r²SCAN": 2.04}, {"member": "P_Si–Ti_Si", "note": "It lies on the quasi-cubic site of Si and the quasi-cubic site of Si.", "HSE06": 2.44, "DD-r²SCAN": 2.59, "HISS": 2.51, "r²SCAN": 2.19}, {"member": "S_C–Ti_Si", "note": "It lies on the quasi-cubic site of C and the quasi-cubic site of Si.", "HSE06": 2.69, "DD-r²SCAN": 2.81, "HISS": 3.03, "r²SCAN": 2.24}, {"member": "Cl_C–Ti_Si", "note": "It lies on the quasi-cubic site of C and the quasi-cubic site of Si. Its own record has further notes.", "HSE06": 2.68, "DD-r²SCAN": 2.88, "HISS": 3.1, "r²SCAN": 2.26}, {"member": "As_Si–Ti_Si", "note": "It lies on the hexagonal site of Si and the quasi-cubic site of Si. Its own record has further notes.", "HSE06": 2.47, "DD-r²SCAN": 2.61, "HISS": 2.55, "r²SCAN": 2.2}]}, {"quantity": "the mean of the two charges' relaxation energies, in eV", "methods_and_checks": ["DFT, in supercells of 120 to 224 sites, with the screened hybrid HSE06, r²SCAN with 1/ε∞ of exact exchange (DD-r²SCAN), the middle-range hybrid HISS and plain r²SCAN. Each has its own band edges and its own curves, along the line between the two charges' minima. A small v is a vacancy. These missed their lab check: 20 in HSE06, mostly in GaN, were too large by 0.17 eV on average (53% of their mean), as an offset and not a factor, though changes within a host were good to 28%."], "members": [{"member": "Ti_Si–v_C", "note": "It lies on the hexagonal site of C and the quasi-cubic site of Si. Its own record has further notes.", "HSE06": 0.46, "DD-r²SCAN": 0.46, "HISS": 0.55, "r²SCAN": 0.41}, {"member": "Ti_Si–H_i", "note": "It lies on the quasi-cubic site of Si. 0 is never the stable charge. Its own record has further notes.", "HSE06": 0.65, "DD-r²SCAN": 0.65, "HISS": 0.71, "r²SCAN": 0.57}, {"member": "Ti_Si–C_i", "note": "It lies on the quasi-cubic site of Si. +1 is never the stable charge.", "HSE06": 0.66, "DD-r²SCAN": 0.67, "HISS": 0.71, "r²SCAN": 0.62}, {"member": "N_C–Ti_Si", "note": "It lies on the hexagonal site of C and the quasi-cubic site of Si.", "HSE06": 0.44, "DD-r²SCAN": 0.44, "HISS": 0.49, "r²SCAN": 0.39}, {"member": "O_C–Ti_Si", "note": "It lies on the hexagonal site of C and the quasi-cubic site of Si. Its own record has further notes.", "HSE06": 1.22, "DD-r²SCAN": 1.24, "HISS": 1.43, "r²SCAN": 1.0}, {"member": "Ti_Si–O_i", "note": "It lies on the quasi-cubic site of Si. HSE06's, DD-r²SCAN's and r²SCAN's rest on an extended curve.", "HSE06": 0.71, "HISS": 0.84, "r²SCAN": 0.6}, {"member": "Ti_Si–F_i", "note": "It lies on the quasi-cubic site of Si. 0 is never the stable charge.", "HSE06": 0.41, "DD-r²SCAN": 0.42, "HISS": 0.48}, {"member": "Mg_Si–Ti_Si", "note": "It lies on the hexagonal site of Si and the quasi-cubic site of Si. Its own record has further notes.", "DD-r²SCAN": 0.31, "HISS": 0.39, "r²SCAN": 0.2}, {"member": "Si_C–Ti_Si", "note": "It lies on the quasi-cubic site of C and the quasi-cubic site of Si.", "HSE06": 0.44, "DD-r²SCAN": 0.46, "r²SCAN": 0.4}, {"member": "P_C–Ti_Si", "note": "It lies on the quasi-cubic site of C and the quasi-cubic site of Si.", "HISS": 0.44, "r²SCAN": 0.32}, {"member": "P_Si–Ti_Si", "note": "It lies on the quasi-cubic site of Si and the quasi-cubic site of Si.", "HSE06": 0.36, "DD-r²SCAN": 0.36, "HISS": 0.43}, {"member": "S_C–Ti_Si", "note": "It lies on the quasi-cubic site of C and the quasi-cubic site of Si.", "r²SCAN": 0.29}, {"member": "Cl_C–Ti_Si", "note": "It lies on the quasi-cubic site of C and the quasi-cubic site of Si. Its own record has further notes.", "DD-r²SCAN": 0.43, "HISS": 0.48}, {"member": "As_Si–Ti_Si", "note": "It lies on the hexagonal site of Si and the quasi-cubic site of Si. Its own record has further notes.", "HSE06": 0.36, "DD-r²SCAN": 0.36, "HISS": 0.42, "r²SCAN": 0.31}]}, {"quantity": "the classical barrier to capturing an electron, in eV, where the level is in the gap and the curves give one under 2.5", "methods_and_checks": ["DFT, in supercells of 120 to 224 sites, with the screened hybrid HSE06, r²SCAN with 1/ε∞ of exact exchange (DD-r²SCAN), the middle-range hybrid HISS and plain r²SCAN. Each has its own band edges and its own curves, along the line between the two charges' minima. A small v is a vacancy. These missed their lab check: half of 16 in HSE06 were 0.12 to 2.3 eV where the measured activation energy is under 0.09, so a high one doesn't show that the real capture is slow."], "members": [{"member": "Ti_Si–v_C", "note": "It lies on the hexagonal site of C and the quasi-cubic site of Si. Its own record has further notes. HSE06's, DD-r²SCAN's, HISS's and r²SCAN's rest on an extended curve."}, {"member": "Ti_Si–H_i", "note": "It lies on the quasi-cubic site of Si. 0 is never the stable charge. Its own record has further notes. HSE06's, DD-r²SCAN's, HISS's and r²SCAN's rest on an extended curve.", "r²SCAN": 0.08}, {"member": "Ti_Si–C_i", "note": "It lies on the quasi-cubic site of Si. +1 is never the stable charge. HSE06's and DD-r²SCAN's rest on an extended curve."}, {"member": "N_C–Ti_Si", "note": "It lies on the hexagonal site of C and the quasi-cubic site of Si. HSE06's, DD-r²SCAN's, HISS's and r²SCAN's rest on an extended curve.", "r²SCAN": 0.06}, {"member": "O_C–Ti_Si", "note": "It lies on the hexagonal site of C and the quasi-cubic site of Si. Its own record has further notes.", "HISS": 0.31, "r²SCAN": 0.09}, {"member": "Ti_Si–O_i", "note": "It lies on the quasi-cubic site of Si. HSE06's, DD-r²SCAN's and HISS's rest on an extended curve."}, {"member": "Ti_Si–F_i", "note": "It lies on the quasi-cubic site of Si. 0 is never the stable charge. HSE06's, DD-r²SCAN's, HISS's and r²SCAN's rest on an extended curve.", "HSE06": 0.08, "r²SCAN": 0.03}, {"member": "Mg_Si–Ti_Si", "note": "It lies on the hexagonal site of Si and the quasi-cubic site of Si. Its own record has further notes. HSE06's is over 2.5."}, {"member": "Si_C–Ti_Si", "note": "It lies on the quasi-cubic site of C and the quasi-cubic site of Si. HSE06's is over 2.5."}, {"member": "P_C–Ti_Si", "note": "It lies on the quasi-cubic site of C and the quasi-cubic site of Si. HSE06's, DD-r²SCAN's, HISS's and r²SCAN's rest on an extended curve.", "r²SCAN": 0.06}, {"member": "P_Si–Ti_Si", "note": "It lies on the quasi-cubic site of Si and the quasi-cubic site of Si. DD-r²SCAN's and r²SCAN's rest on an extended curve.", "r²SCAN": 0.03}, {"member": "S_C–Ti_Si", "note": "It lies on the quasi-cubic site of C and the quasi-cubic site of Si. HSE06's and r²SCAN's rest on an extended curve.", "HSE06": 0.01, "HISS": 0.05, "r²SCAN": 0.01}, {"member": "Cl_C–Ti_Si", "note": "It lies on the quasi-cubic site of C and the quasi-cubic site of Si. Its own record has further notes. DD-r²SCAN's rests on an extended curve.", "HSE06": 0.07, "HISS": 0.08, "r²SCAN": 0.06}, {"member": "As_Si–Ti_Si", "note": "It lies on the hexagonal site of Si and the quasi-cubic site of Si. Its own record has further notes. DD-r²SCAN's and r²SCAN's rest on an extended curve.", "HSE06": 0.08, "r²SCAN": 0.01}]}, {"quantity": "the classical barrier to capturing a hole, in eV, where the level is in the gap and the curves give one under 2.5", "methods_and_checks": ["DFT, in supercells of 120 to 224 sites, with the screened hybrid HSE06, r²SCAN with 1/ε∞ of exact exchange (DD-r²SCAN), the middle-range hybrid HISS and plain r²SCAN. Each has its own band edges and its own curves, along the line between the two charges' minima. A small v is a vacancy. These missed their lab check: half of 16 in HSE06 were 0.12 to 2.3 eV where the measured activation energy is under 0.09, so a high one doesn't show that the real capture is slow."], "members": [{"member": "Ti_Si–v_C", "note": "It lies on the hexagonal site of C and the quasi-cubic site of Si. Its own record has further notes."}, {"member": "Ti_Si–H_i", "note": "It lies on the quasi-cubic site of Si. 0 is never the stable charge. Its own record has further notes. HSE06's is not found, as the level stops moving."}, {"member": "Ti_Si–C_i", "note": "It lies on the quasi-cubic site of Si. +1 is never the stable charge. HSE06's, DD-r²SCAN's and r²SCAN's rest on an extended curve.", "HSE06": 0.08, "r²SCAN": 0.01}, {"member": "N_C–Ti_Si", "note": "It lies on the hexagonal site of C and the quasi-cubic site of Si."}, {"member": "O_C–Ti_Si", "note": "It lies on the hexagonal site of C and the quasi-cubic site of Si. Its own record has further notes.", "HSE06": 0.97, "DD-r²SCAN": 1.3, "HISS": 1.34, "r²SCAN": 0.57}, {"member": "Ti_Si–O_i", "note": "It lies on the quasi-cubic site of Si.", "DD-r²SCAN": 0.07, "HISS": 0.07}, {"member": "Ti_Si–F_i", "note": "It lies on the quasi-cubic site of Si. 0 is never the stable charge. HSE06's is over 2.5."}, {"member": "Mg_Si–Ti_Si", "note": "It lies on the hexagonal site of Si and the quasi-cubic site of Si. Its own record has further notes.", "HSE06": 0.01, "DD-r²SCAN": 0.0, "HISS": 0.0}, {"member": "Si_C–Ti_Si", "note": "It lies on the quasi-cubic site of C and the quasi-cubic site of Si. HSE06's and DD-r²SCAN's rest on an extended curve.", "HSE06": 0.04, "DD-r²SCAN": 0.08, "HISS": 0.09, "r²SCAN": 0.0}, {"member": "P_C–Ti_Si", "note": "It lies on the quasi-cubic site of C and the quasi-cubic site of Si. HSE06's is over 2.5."}, {"member": "P_Si–Ti_Si", "note": "It lies on the quasi-cubic site of Si and the quasi-cubic site of Si. HSE06's is over 2.5."}, {"member": "S_C–Ti_Si", "note": "It lies on the quasi-cubic site of C and the quasi-cubic site of Si. HSE06's is over 2.5."}, {"member": "Cl_C–Ti_Si", "note": "It lies on the quasi-cubic site of C and the quasi-cubic site of Si. Its own record has further notes. HSE06's, DD-r²SCAN's and r²SCAN's rest on an extended curve."}, {"member": "As_Si–Ti_Si", "note": "It lies on the hexagonal site of Si and the quasi-cubic site of Si. Its own record has further notes. HSE06's is over 2.5."}]}]}